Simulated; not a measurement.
{"formula": "GaAlP2", "space_group": "I-42d", "property": "point defect", "of": {"defect": "C on P's site"}, "method": {"name": "r²SCAN supercell at one k-point, searched from several starting structures in PBEsol, corrected for its size, and set against HSE06's band edges", "program": "VASP 6.6.1, with our DFT code for the band edges and the permittivity, and pydefect 0.10.1 for the correction", "known_error": "Twenty-four acceptors' levels were 0.26 eV from measured ones on average, and mostly too deep; formation energies were 0.5 eV off for Schottky and Frenkel pairs, nearly all in halides, and a like calculation of neutral oxygen vacancies was 0.8 eV off."}, "notes": ["Only the nearest neighbours are listed, so longer bonds may be left out.", "The remaining notes are on the crystal's structure and ground state.", "The gap in r²SCAN is typically 20 to 30% too narrow, by our tests."], "caution": "Some of these results are doubtful; see the notes after them.", "values": {"host_band_gap_eV": 2.28, "stable_charges": [0, -1], "transition_levels": [{"charges": "0/-1", "above_valence_band_eV": 0.08, "below_conduction_band_eV": 2.2, "kind": "shallow acceptor"}], "formation_energy_with_fermi_level_at_valence_band_top_eV": {"0": 2.33, "-1": 2.41}, "formation_energy_with_fermi_level_in_mid_gap_eV": 1.27, "growth_for_these_energies": {"favours_the_defect": "most", "chemical_potentials_from_elements_at_0_K_eV": {"C": 0.0, "P": -1.05}, "in_equilibrium_with": ["elemental C", "elemental Ga", "solid GaP from the Materials Project"]}}, "structure": {"cell": {"a": 5.465, "c": 10.935}, "sites": [["Ga", "4a", 0, 0, 0], ["Al", "4b", 0, 0, 0.5], ["P", "8d", 0.2496, 0.25, 0.125]], "relaxed_in": "r²SCAN", "starting_structure": "a calculated one from the Alexandria database"}, "ground_state": {"method": "r²SCAN", "program": "our DFT code", "energy_above_hull_meV_per_atom": 4, "magnetic_order": "none"}, "notes_on_the_results": {"notes": ["Charges from +3 to −1 were calculated, in a supercell of 48 atoms whose images lie 10.2 Å apart. There, at one mean-value k-point, away from Γ, VASP relaxed 19 defect structures with PBEsol, and then, with r²SCAN, the best at each charge that the defect held. A relaxation stops, often at its first step in the second functional, once it is predicted to gain under 4 meV more in the first or 8 meV in the second, and that gain is counted. One that runs out of steps may have up to 50 meV left. The size correction (after Kumagai and Oba) uses a static permittivity of 10.4.", "Aligned by the mean electrostatic potential, HSE06's valence-band top lies 0.29 eV below r²SCAN's, and its conduction-band bottom 0.08 eV above r²SCAN's, whose gap is 1.92 eV with the supercell's settings. Unless it is said below, a deep level stays put while those edges move, so its depth changes by that edge's shift.", "The level (0/−1) is shallow: no deeper state of its hole was found by a search that began in PBEsol, and a hydrogen-like model with a calculated band mass of 0.66 free-electron masses binds it by roughly 0.082 eV.", "At a charge of −1, it has 2 Al at 2.01 Å and 2 Ga at 2.04 Å, where P had 2 Ga at 2.37 Å and 2 Al at 2.37 Å.", "These energies put the crystal 4 meV per atom above its competing phases of other formulas, which is within the functional's error, so it is taken as level with them, which narrows the chemical potentials' range or fixes them.", "With the Fermi level at the valence-band top, the formation energy is 3.90 eV at a charge of +3, 3.34 eV at +2 and 3.21 eV at +1. By these runs those charges are never stable, and in a larger cell the defect may not keep them.", "Another form of this crystal is 1 meV per atom lower, so this one may be unstable to a distortion that this supercell can't hold."]}, "run_times": {"this_property": ["Our DFT code, r²SCAN single point (8 atoms, 75 k-points): 6 s on 4 vCPUs (AMD EPYC).", "Our DFT code, HSE06 single point with band energies (8 atoms, 75 k-points, bands at 3 k-points): 28 s on 16 vCPUs (AMD EPYC).", "Our DFT code, r²SCAN single point with band energies (8 atoms, 147 k-points, bands at 4 k-points): 9 s on 4 vCPUs (AMD EPYC).", "Our DFT code, r²SCAN DFPT Γ-point phonons, permittivity and Born charges with their ground state (8 atoms, 5×5×5 k-mesh, further k-points of its own for the field's response): 27 s on 16 vCPUs (AMD EPYC).", "pydefect, finite-size charge corrections, 21 runs: 2 to 3 s each on 4 vCPUs (AMD EPYC), summing to 47 s.", "Its runs, timed or not, include those on the perfect crystal, and any on an element, but not those behind its hull of competing phases."]}}